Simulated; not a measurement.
{"formula": "Cs2Li2NbTe4", "space_group": "C222", "property": "relaxed structure and formation energy", "method": {"name": "r²SCAN+rVV10", "program": "dft"}, "notes": ["A learned potential took the relaxation's first steps, and DFT finished it. No distortion of lower symmetry was looked for, except any that an order of spins or orbitals brings, so the crystal may be unstable against one.", "The values with spin–orbit coupling rest on a further run, with no atom moved and the spins started along c. All the others leave it out.", "The hull is built from a list of measured and predicted phases of these elements, in the same method. Most of those were relaxed by a learned potential and then loosely by DFT, which in a few left the potential's cell as it was.", "In our tests the cohesive energies of 22 transition metals missed by 0.4 eV per atom on average, and a compound carries its elements' errors in proportion.", "The states at the Fermi level are averaged over about 0.1 eV.", "A label such as Li1 counts that element's sites, in the structure's order.", "The formation energy is relative to bcc Cs, bcc Li, bcc Nb and trigonal Te.", "Our list of phases has no other structure of this formula, so none was compared.", "r²SCAN+rVV10 can give a metal moments that are too large, or that the real one lacks, and can choose the wrong order."], "caution": "Some of these results are doubtful; see the notes after them.", "values": {"formation_energy_eV_per_atom": -1.004, "energy_above_hull_meV_per_atom": 55, "cohesive_energy_eV_per_atom": 3.4, "band_gap_eV": 0.0, "states_at_fermi_level_per_eV_per_atom": 0.21, "unenhanced_sommerfeld_coefficient_mJ_per_K2_per_mol_of_atoms": 0.49, "density_g_per_cm3": 4.49, "volume_Å3_per_atom": 36.26, "magnetic_order": "ferromagnetic", "kind_of_order_is_decided_in_this_method": false, "net_moment_μB_per_formula_unit": 1.0, "formation_energy_with_spin_orbit_eV_per_atom": -0.999, "band_gap_with_spin_orbit_eV": 0.0, "states_at_fermi_level_with_spin_orbit_per_eV_per_atom": 0.21, "dimensions_of_bonding": 3, "is_polar": false, "nearest_neighbours_Å": {"Nb–Te": 2.67, "Li–Te": 2.78, "Cs–Te": 3.91}, "neighbours": {"Cs": "8 Te at 3.91 to 4.06 Å [CsTe₈ cube]", "Li1": "4 Te at 2.78 Å and 2 Nb at 3.32 Å [LiTe₄ tetrahedron, angles 102 to 114°]", "Li2": "4 Te at 2.80 Å and 2 Nb at 3.31 Å [LiTe₄ tetrahedron, angles 102 to 115°]", "Nb": "4 Te at 2.67 Å and 4 Li (2 at 3.31 and 2 at 3.32 Å) [NbTe₄ tetrahedron]", "Te": "1 Nb at 2.67 Å, 2 Li at 2.78 and 2.80 Å and 4 Cs at 3.91 to 4.06 Å"}, "lowest_mixture_of_other_formulas": [{"formula": "Cs3NbTe4", "space_group": "Pnma", "share_of_atoms": 0.573, "formation_energy_eV_per_atom": -1.056, "structure_is_by_analogy": true}, {"formula": "Li2Te", "space_group": "Fm-3m", "share_of_atoms": 0.333, "formation_energy_eV_per_atom": -1.178, "structure_is_from": "the Materials Project"}, {"formula": "CsNb12Te16", "space_group": "Cm", "share_of_atoms": 0.055, "formation_energy_eV_per_atom": -0.62, "structure_is_by_analogy": true}, {"formula": "CsNb3Te3", "space_group": "P2_1/m", "share_of_atoms": 0.04, "formation_energy_eV_per_atom": -0.708, "structure_is_from": "OQMD"}], "energy_above_that_mixture_meV_per_atom": 55}, "structure": {"cell": {"a": 6.632, "b": 14.867, "c": 6.619}, "sites": [["Cs", "4k", 0.25, 0.25, 0.2639], ["Li", "2a", 0, 0, 0], ["Li", "2c", 0.5, 0, 0.5], ["Nb", "2b", 0, 0.5, 0], ["Te", "8l", 0.236, 0.3982, 0.766]], "relaxed_in": "r²SCAN+rVV10", "before_relaxation": {"source": "a calculated one from the Open Quantum Materials Database", "space_group": "C222", "cell": {"a": 6.705, "b": 15.015, "c": 6.691}, "sites": [["Cs", "4k", 0.25, 0.25, 0.2596], ["Li", "2a", 0, 0, 0], ["Li", "2c", 0.5, 0, 0.5], ["Nb", "2b", 0, 0.5, 0], ["Te", "8l", 0.2351, 0.3996, 0.7662]]}}, "notes_on_the_results": {"notes": ["Through its 4 Te, each Li shares edges with 2 Nb, and corners with 4 Li (Li–Te–Li 114°). Through its 4 Te, Nb shares edges with 4 Li. That count leaves out Cs.", "The magnetic order is undecided, since the lowest states are too close to rank with confidence.", "It has no gap, as the valence and conduction bands overlap, by at least 0.44 eV.", "With spin–orbit coupling it has no gap, as the valence and conduction bands, of both spins together, overlap by at least 0.42 eV. Without it there is none, as they overlap by at least 0.44 eV. The two overlaps come from different k-points, so a change in them needn't all be the coupling's."], "on_the_method": {"known_error": "On compounds with a large volume per atom in our tests, it missed measured formation enthalpies by 0.06 eV per atom and volumes by 1.7% on average. Its competing phases and elements may have used any of our builds. Put on one zero, their energies agreed within 0.13 meV per atom in nine of ten, but about one magnetic run in fifty ended in another state."}}, "run_times": {"relaxation_and_ground_state": ["The learned potential PET-MAD, first guess at the structure, which DFT may not use (9 atoms): 13 s on 4 vCPUs (AMD EPYC).", "r²SCAN+rVV10 single point, 2 runs (9 atoms): 9 s (144 k-points, light settings) and 11 s (36 k-points, spin-polarised) on 4 vCPUs (AMD EPYC).", "r²SCAN+rVV10 single point, 9 runs (spin-polarised, light settings): from 8 s (9 atoms, 192 k-points) to 87 s (36 atoms, 40 k-points) on 16 vCPUs, summing to 3.6 min.", "r²SCAN+rVV10 relaxation, 3 runs (spin-polarised): from 26 s (18 atoms, 144 k-points, 2 steps) to 28 s (9 atoms, 120 k-points, 6 steps) on 16 vCPUs, summing to 81 s.", "r²SCAN+rVV10 single point with band energies, 4 runs (9 atoms, 288 k-points, spin-polarised): from 14 s (bands at 8 k-points) to 37 s (bands at 19 k-points) on 16 vCPUs, summing to 1.8 min.", "r²SCAN+rVV10 single point with density of states (9 atoms, 72 k-points, 576-point k-mesh for the density of states, spin-polarised): 21 s on 16 vCPUs (Intel Xeon).", "r²SCAN+rVV10+SOC single point with density of states (9 atoms, 72 k-points, 576-point k-mesh for the density of states): 2.2 min on 16 vCPUs (Intel Xeon).", "r²SCAN+rVV10+SOC single point with band energies (9 atoms, 72 k-points, bands at 17 k-points): 35 s on 16 vCPUs (Intel Xeon).", "Together these used 2.7 vCPU-hours."]}}